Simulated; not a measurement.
{"material": "amorphous Si₇₄C₂₀N₆ at 2.515 g/cm³", "nominal_atomic_percent": {"C": 20.0, "N": 6.0, "Si": 74.0}, "how_its_cells_were_made": "Learned potentials (NEPs) cooled 6 melts of about 100 atoms (starting temperature 3000 to 3400 K) at 7 to 470 K/ps, at the stated density. Of several coolings of each, the amorphous one of lowest energy was annealed by the learned potential PET-MAD. The amorphous ones were 6 from the NEP fitted to PBEsol. VASP, in r²SCAN+rVV10 without spin, then relaxed each glass's atoms at 0 K. Springs hindered gas molecules from forming while it was hot. The density is an input. So fast a quench leaves far more dangling bonds than a real film has, and the composition may really crystallise or unmix.", "cell": "Number 6 of 6. One cell's values scatter about the glass's.", "atoms_in_the_cell": {"C": 20, "N": 6, "Si": 74}, "structure": {"method": "A learned potential's quench, last relaxed in r²SCAN+rVV10 by our DFT code.", "cubic_cell_side_angstrom": 11.663, "positions_angstrom": {"C": [[6.2, 7.24, 6.72], [3.03, 10.57, 11.16], [9.35, 4.09, 5.23], [0.32, 5.62, 7.54], [4.26, 8.61, 9.09], [9.29, 7.23, 7.74], [6.77, 9.71, 4.84], [5.89, 11.1, 10.0], [7.23, 6.95, 1.27], [5.66, 8.81, 0.14], [7.15, 9.32, 8.02], [6.85, 4.32, 3.16], [6.95, 4.18, 6.98], [9.49, 2.2, 7.16], [8.89, 0.0, 9.35], [7.08, 4.19, 11.65], [8.35, 7.0, 4.36], [8.52, 9.03, 10.68], [9.33, 4.55, 9.05], [6.63, 1.58, 7.91]], "N": [[9.35, 9.27, 5.78], [8.52, 11.49, 6.47], [10.75, 7.08, 9.97], [1.14, 9.75, 1.68], [9.21, 5.03, 2.28], [7.18, 6.64, 9.75]], "Si": [[7.49, 7.43, 8.12], [4.36, 3.77, 9.5], [3.36, 1.78, 8.88], [0.22, 9.16, 0.29], [8.83, 4.01, 7.14], [5.68, 5.47, 6.42], [7.46, 2.3, 0.31], [4.24, 1.89, 0.35], [10.14, 0.32, 1.1], [8.89, 0.8, 3.22], [2.81, 4.71, 2.91], [0.68, 9.26, 3.32], [1.7, 5.36, 10.98], [10.34, 3.19, 9.93], [6.42, 3.37, 8.6], [2.52, 8.26, 8.75], [5.99, 0.46, 11.58], [1.86, 8.49, 6.45], [11.22, 2.17, 8.04], [1.85, 10.85, 6.68], [7.09, 2.39, 2.67], [0.24, 6.8, 5.9], [8.48, 5.12, 3.93], [1.83, 2.46, 2.64], [10.15, 10.7, 6.32], [11.61, 6.87, 11.52], [3.41, 0.9, 2.25], [8.86, 2.17, 5.33], [7.57, 10.33, 9.58], [4.28, 9.68, 2.87], [0.66, 3.83, 6.87], [5.16, 4.69, 4.11], [5.26, 1.14, 3.59], [10.4, 10.61, 8.67], [9.57, 9.52, 0.6], [8.4, 8.03, 2.51], [8.35, 0.91, 7.82], [1.84, 6.02, 8.67], [9.61, 7.58, 5.85], [2.52, 0.77, 10.86], [7.2, 7.77, 11.18], [6.12, 10.25, 1.41], [5.25, 10.77, 4.72], [1.54, 9.94, 10.17], [9.23, 1.28, 10.79], [4.53, 2.66, 5.15], [0.65, 5.56, 3.72], [6.58, 2.47, 6.2], [3.73, 5.03, 7.69], [0.66, 1.51, 0.72], [2.72, 8.37, 4.26], [0.37, 11.21, 4.87], [7.81, 9.93, 6.34], [4.25, 10.71, 6.79], [5.33, 8.76, 7.64], [2.71, 10.46, 1.35], [5.1, 4.05, 0.0], [10.83, 5.36, 1.68], [7.63, 4.89, 9.92], [11.19, 3.8, 4.86], [0.19, 1.73, 4.05], [9.81, 8.41, 9.34], [7.7, 10.17, 3.24], [10.4, 6.0, 8.6], [4.64, 9.72, 10.49], [5.27, 0.42, 8.49], [7.58, 5.13, 1.55], [6.65, 7.8, 4.94], [0.78, 0.02, 8.65], [4.72, 7.32, 3.6], [3.59, 5.65, 0.82], [2.88, 2.98, 6.83], [0.1, 3.73, 0.08], [5.28, 7.37, 1.29]]}}, "density": {"method": "It's an input.", "g_per_cm3": 2.51}, "pressure": {"method": "The static pressure at that density, in r²SCAN+rVV10 by our DFT code.", "known_error": "It was within 1.5 GPa of VASP's in 19 films. It depends on the quench, and isn't a prediction of a deposited film's stress.", "gpa": -3.7}, "thermal_conductivity": {"method": "Calculated by the harmonic theory of Allen and Feldman, in r²SCAN+rVV10 without spin, by our plane-wave PAW DFT code. That relaxed the cell's atoms again at its volume, to 0.003 eV/Å, and found its force constants by perturbation theory, at 500 eV and the k-point (¼, ¼, ¼). They were interpolated to 4×4×4 wavevectors. The long-ranged forces of the Born charges are left out in this cell, where the filled and empty levels at that k-point, which may be a defect's, lie within 0.5 eV, and the levels there are smeared by 0.05 eV. A mode's diffusivity sums its couplings to the others by the heat flux, and we gave that sum's delta function a Gaussian's standard deviation of 1.3 meV, which is four spacings of the lower half of the modes. The modes have Bose–Einstein statistics, and the structure is frozen at every temperature. Anharmonicity, the long free paths of sound waves, any electrons' heat and a film's interfaces are left out.", "known_error": "It failed its check, and can read far too low. For 17 films of silicon nitride, silicon and carbon at room temperature, it gave a median 0.7 of the measured value, and 0.4 to 1.0 for eight in ten. It told them apart no better than one constant does. Hydrogenated silicon came out at a third of the measured value, and a bulk diamond-like carbon at under a tenth. Three carbon films read 0.8 to 1.5 at room temperature, and 0.4 to 0.9 at 100 K.", "cautions": ["Some of these results are doubtful; see the notes after them."], "at_300_k_w_per_m_k": 0.786, "along_x_y_and_z_at_300_k_w_per_m_k": [0.717, 0.811, 0.831], "by_temperature_w_per_m_k": {"100 K": 0.41, "150 K": 0.579, "200 K": 0.682, "250 K": 0.745, "300 K": 0.786, "400 K": 0.833, "500 K": 0.857, "600 K": 0.871}, "notes_on_the_results": {"cautions": ["In this cell, halving or doubling the Gaussian changes the value at 100 K by 15%."]}}, "run_times": ["r²SCAN+rVV10 relaxation, perturbation theory and Allen–Feldman sums in our DFT code (100 atoms): 616 s on 16 vCPUs (AMD EPYC)."]}